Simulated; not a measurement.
{"formula": "In8As7P", "space_group": "F-43m", "property": "Seebeck coefficient against doping and temperature", "of": {"carriers": "holes"}, "method": {"name": "Boltzmann equation at a constant relaxation time, on r²SCAN's bands with spin–orbit coupling and without rVV10", "program": "The DFT code and BoltzTraP2 26.3.1", "known_error": "In our tests on 18 doped crystals with gaps under 1 eV in r²SCAN, it missed 76 measured coefficients by 24 μV/K in the median, and nine in ten by under 100."}, "notes": ["BoltzTraP2 interpolated the bands from 55 k-points that symmetry leaves distinct, and misses further points near the edges by about 3 meV.", "The undoped values hang on the gap, and the coefficient above all on the assumption that electrons and holes have the same relaxation time. At 300 K they hold only for a perfect crystal, since a real one's defects can outnumber so few carriers.", "Each mass is that of one parabolic band with as many holes and the same conductivity or Seebeck coefficient. Those are of the holes alone, and count the undoped crystal's own among them.", "While one sign of carrier conducts, the coefficient depends on how the relaxation time changes with energy, and not on its length. The second set of values has scattering in proportion to the density of states, which in doped crystals missed measurements by more, nearly always falling short, and sometimes had the wrong sign.", "Doping only moves the Fermi level in the static crystal's bands, which is crude at 10²¹ per cm³. Phonon drag and polarons are left out, and whether the crystal can be so doped or so heated isn't calculated."], "caution": "Some of these results are doubtful; see the notes after them.", "structure": {"cell": {"a": 12.114}, "sites": [["In", "16e", 0.1251, 0.1251, 0.1251], ["In", "16e", 0.6228, 0.6228, 0.6228], ["As", "4a", 0, 0, 0], ["As", "24g", 0.5004, 0.25, 0.25], ["P", "4b", 0.5, 0.5, 0.5]], "relaxed_in": "r²SCAN+rVV10", "starting_structure": "an ordered model of a disordered alloy, made by putting other elements into a structure from the Materials Project or the Crystallography Open Database and relaxing it with the learned potential PET-OMat"}, "values": {"net_doping_per_cm3": [1e+18, 1e+19, 1e+20, 1e+21], "seebeck_coefficient_microvolt_per_K": {"300 K": [407, 255, 104, 42], "600 K": [-48, 310, 189, 77], "900 K": [-76, 158, 245, 103]}, "seebeck_coefficient_with_scattering_by_density_of_states_microvolt_per_K": {"300 K": [-356, 130, 55, 14], "600 K": [-124, -235, 35, 35], "900 K": [-69, -131, -145, 49]}, "conductivity_over_relaxation_time_1e18_per_ohm_m_s": {"300 K": [0.06, 0.57, 5.3, 46], "600 K": [0.32, 0.57, 5.1, 45], "900 K": [1.1, 0.9, 4.9, 44]}, "undoped_seebeck_coefficient_microvolt_per_K": {"300 K": -213, "600 K": -122, "900 K": -94}, "undoped_seebeck_coefficient_with_scattering_by_density_of_states_microvolt_per_K": {"300 K": -191, "600 K": -86, "900 K": -60}, "undoped_conductivity_over_relaxation_time_1e18_per_ohm_m_s": {"300 K": 0.051, "600 K": 0.45, "900 K": 1.2}, "undoped_carriers_of_each_sign_per_cm3": {"300 K": 4.2e+16, "600 K": 6.1e+17, "900 K": 2.2e+18}, "fermi_level_below_the_valence_band_top_eV": {"300 K": [-0.07, 0.0, 0.1, 0.35], "600 K": [-0.18, -0.08, 0.07, 0.34], "900 K": [-0.27, -0.17, 0.02, 0.32]}, "conductivity_mass_in_electron_masses": {"300 K": [0.49, 0.49, 0.53, 0.61], "600 K": [0.53, 0.53, 0.55, 0.62], "900 K": [0.56, 0.57, 0.58, 0.65]}, "seebeck_mass_in_electron_masses": {"300 K": [0.7, 0.71, 0.82, 1.4], "600 K": [0.84, 0.85, 0.94, 1.3], "900 K": [0.99, 1.0, 1.1, 1.2]}, "highest_power_factor_over_relaxation_time_1e10_W_per_m_K2_s": {"300 K": 8.2, "600 K": 27, "900 K": 48}, "doping_at_that_power_factor_per_cm3": {"300 K": 9e+20, "600 K": 8e+20, "900 K": 7e+20}, "seebeck_coefficient_at_that_power_factor_microvolt_per_K": {"300 K": 44, "600 K": 88, "900 K": 123}, "with_a_coefficient_of_at_least_100_microvolt_per_K": {"highest_power_factor_over_relaxation_time_1e10_W_per_m_K2_s": {"300 K": 5.8, "600 K": 27}, "doping_at_that_power_factor_per_cm3": {"300 K": 1e+20, "600 K": 6e+20}, "seebeck_coefficient_at_that_power_factor_microvolt_per_K": {"300 K": 101, "600 K": 100}}, "gap_of_these_bands_eV": 0.16}, "ground_state": {"method": "r²SCAN+rVV10", "program": "dft", "energy_above_hull_meV_per_atom": 2, "magnetic_order": "none"}, "notes_on_the_results": {"notes": ["The undoped crystal's own electrons and holes change the coefficient by 10 μV/K or more up to 10¹⁸ per cm³ at 300 K, up to 10¹⁹ at 600 K and up to 10¹⁹ at 900 K, and the second set's often at heavier doping and lower temperature too. Those values, of which some even have their sign reversed, hang on the gap, and on giving electrons and holes the same relaxation time. r²SCAN usually makes a gap too narrow. HSE06 gives these bands a gap of 0.47 eV.", "The bands have a gap of 0.16 eV, against a gap of 0.26 eV without spin–orbit coupling.", "Within 0.3 eV of their top, the valence bands have maxima at Γ (one valley, shared by 2 bands).", "The highest power factor is sought among the dopings of 10¹⁷ to 10²¹ per cm³ that give the coefficient the carriers' own sign, and leave the Fermi level within 0.5 eV of the gap. At 300 and 600 K its coefficient is under 100 μV/K in size, so the carriers' own conduction of heat would leave a poor thermoelectric.", "The remaining notes are on the crystal's structure and ground state.", "In r²SCAN+rVV10, a gap as narrow as this crystal's is often half the real one, or less."]}, "run_times": {"this_property": ["r²SCAN single point, 2 runs (16 atoms): 9 s (3×3×3 k-mesh) and 18 s (5×5×5 k-mesh) on 4 vCPUs (AMD EPYC).", "r²SCAN single point with band energies (16 atoms, 4×4×4 k-mesh, bands at 32 k-points): 14 s on 16 vCPUs (AMD EPYC).", "r²SCAN single point with band energies, 2 runs (16 atoms, 4×4×4 k-mesh, bands at 2 k-points): 13 to 15 s each on 4 vCPUs (AMD EPYC).", "r²SCAN+SOC single point with band energies, 4 runs (16 atoms, 4×4×4 k-mesh): from 23 s (bands at 7 k-points) to 43 s (bands at 32 k-points) on 16 vCPUs (AMD EPYC), summing to 2.2 min.", "BoltzTraP2, band interpolation and Boltzmann transport (16 atoms, 26 bands, 55 irreducible k-points): 7 s on 4 vCPUs (AMD EPYC).", "BoltzTraP2, band interpolation and search for valleys (16 atoms, 26 bands, 55 irreducible k-points): 4 s on 4 vCPUs (AMD EPYC).", "Together these used 44 vCPU-minutes."]}}